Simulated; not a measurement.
{"formula": "K3FeF6", "space_group": "Fm-3m", "property": "magnetic ordering temperature, exchange couplings and magnons", "method": {"name": "r²SCAN+U (U = 2.5 eV on Fe) fit to collinear orders' energies, with a classical Monte Carlo", "program": "The DFT code and UppASD 6.0.2", "known_error": "On oxides and fluorides with a U it was mostly too low, and came within a quarter of the measured ordering temperature for 7 of 9 in our first test but only 1 of 11 in a second, where it gave 0.1 to 2 times the measured one, and it was far too high for a ferromagnetic iodide."}, "notes": ["These values belong to the calculated collinear order, which may well not be the real one, and another order would have others.", "The couplings are from the energies of collinear orders, with the relaxed crystal held. 10 runs were made, in cells of up to 40 atoms. The k-meshes have 16 to 36 points.", "The Curie–Weiss temperature is much rougher than an ordering temperature, and can have the wrong sign where couplings compete.", "A coupling's neighbours are the number of such pairs that an atom of its first site has, on average.", "With the same couplings, quantum spins S would have mean-field and Curie–Weiss temperatures (S + 1)/S times as large as these classical ones.", "With a U the couplings and magnons may still be too strong. Classical spins order too low, which can hide that in the temperature.", "The remaining notes are on the crystal's structure and ground state.", "In our tests on five chlorides and bromides, the gap in r²SCAN with a U was up to 1.5 eV too narrow. We have tested no fluoride, whose gap may be several eV too narrow.", "r²SCAN+U can choose the wrong magnetic order, or give one to a crystal that really has none."], "caution": "Some of these results are doubtful; see the notes after them.", "structure": {"cell": {"a": 8.787}, "sites": [["K", "4a", 0, 0, 0], ["K", "8c", 0.25, 0.25, 0.25], ["Fe", "4b", 0.5, 0.5, 0.5], ["F", "24e", 0.28, 0, 0]], "relaxed_in": "r²SCAN+U (U = 2.5 eV on Fe)", "starting_structure": "a calculated one from the Materials Cloud three-dimensional crystals database, as copied in the data set Massive Atomic Diversity"}, "values": {"neel_temperature_K": 0.83, "mean_field_temperature_K": 1.1, "curie_weiss_temperature_K": -1.6, "model_keeps_the_order": true, "magnon_bandwidth_meV": 0.14, "mean_spins_with_what_they_induce_μB": {"Fe": 5.0}, "chief_couplings": [{"pair": "Fe–Fe", "distance_Å": 6.21, "neighbours": 12, "spins": "half opposed", "J_meV": -0.01}, {"pair": "Fe–Fe", "distance_Å": 8.79, "neighbours": 6, "spins": "opposed", "J_meV": -0.05}]}, "ground_state": {"method": "r²SCAN+U", "program": "dft", "energy_above_hull_meV_per_atom": 34, "magnetic_order": "antiferromagnetic", "kind_of_order_is_decided_in_this_method": false}, "notes_on_the_results": {"notes": ["They are fitted to E = −Σ J e·e over pairs of unit vectors, so a positive J favours parallel spins. There are 2 couplings, out to 8.8 Å, which take in those of longer bonds. The fit misses the energies by 0.00 meV per spin, where those energies span 0.35 meV per spin.", "All of one atom's couplings add up to: Fe +0.29 meV. In such a sum each counts as positive where it favours this order. In the model, parallel spins lie 0.35 meV per spin above this order, with the structure held.", "In the model this order is stable against every small turn, so no spiral, canting or other order lies lower.", "The order's stiffness depends on distant couplings, which stand in for all longer ones, so the Monte Carlo's figure is rough.", "The magnons are from linear spin-wave theory without anisotropy, and long waves travel at 0.11 km/s. But the long waves depend too much on distant couplings for that to be given as a value.", "The remaining notes are on the crystal's structure and ground state.", "The crystal lies 34 meV per atom above another structure of this formula, one built by analogy with a form of Na₃FeF₆, in space group P2_1/c.", "The magnetic order is undecided, since the lowest states are too close to rank with confidence.", "The gap depends on the order: in r²SCAN+U and on the same k-points, another state, with a net moment of 5.0 μB per formula unit, has a gap that is 0.13 eV narrower."]}, "run_times": {"this_property": ["r²SCAN+U single point, 6 runs (spin-polarised): from 14 s (20 atoms, 32 k-points) to 28 s (40 atoms, 16 k-points) on 4 vCPUs (AMD EPYC), summing to 2.0 min.", "r²SCAN+U single point, 4 runs (40 atoms, spin-polarised): from 11 s (16 k-points) to 16 s (18 k-points) on 16 vCPUs (AMD EPYC), summing to 55 s.", "UppASD, classical Heisenberg Monte Carlo temperature scan with the model's ground state and spin waves (2 spins and 18 couplings per cell, supercells of some thousands of spins): 14 s on 16 vCPUs (Intel Xeon).", "Together these used 26 vCPU-minutes."]}}